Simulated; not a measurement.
{"subject": "a clean grain boundary", "material": "MgO (rock salt)", "boundary": "Σ7 (111) twist boundary", "method": "Plane-wave PAW DFT in our DFT code, at 0 K, without vibrations or spin–orbit coupling. The cell is a periodic bicrystal of 210 atoms, with two equivalent boundaries about 18 Å apart. r²SCAN relaxed its atoms (to 0.01 eV/Å, from a shaken start in place of the program's test for saddles) and its third vector, with the other two held at r²SCAN's bulk lattice. The boundary's energy is the bicrystal's excess over the perfect crystal, on the same k-points in the plane. The work of separation is the energy to part one boundary into two faces in 2 times its repeat, so it has no plastic work and no larger reconstruction. The faces are as the cut leaves them, and may keep part of the boundary. They may also be rough, or rebuild within that repeat as they relax. r²SCAN relaxed the faces on a coarser mesh, and their energy is on one as fine as the bicrystal's. Wherever its k-points in the plane aren't the bicrystal's, the work counts from a further single point of the bicrystal on them. The values in HSE06 and PBEsol are single points on r²SCAN's structures, scaled evenly to each method's own bulk volume. The bicrystal's mesh has 9 k-points, a Gaussian smearing of 0.01 eV is extrapolated to none, and the smooth cutoff's middle is 540 eV in r²SCAN, 510 eV in HSE06 and 510 eV in PBEsol. The search for lower electronic states was on for these energies.", "search": "Potentials only proposed the structures. 521 trials, many with annealing, varied the grains' slide and the boundary's number of atoms, in one coincidence cell alone, at the crystal's own composition. Most ran on the learned potential NEP89, and the learned potential PET-MAD ranked the best. The first two searches, which were independent, ended on the same energy. r²SCAN relaxed 4 candidates, and this is the lowest that ended soundly, or the simplest within 0.003 J/m² plus 0.7% of it. The cut is the weaker in r²SCAN of the two weakest that the potential found in 446 trials, in the boundary's own repeat and a larger one. It tried flat and wavy cuts, and others from annealing which side each atom goes to, on a fitted count of broken bonds.", "lab_check": "Too few measurements could be compared to pass or fail our energies of oxides' boundaries. The mean error of r²SCAN was 0.83 J/m² for 2 loosely measured polycrystals, MgO and Al₂O₃ (45% of their size). Two or three ordered boundaries stood for each.", "our_tests": "These are of samples from all our crystals. Of 62 boundaries searched again, about three times as long and from other seeds, 4 fell by 3 to 5% in energy and no other by over 1%. In 30, grains 1.7 times as thick changed the energy by 1.3% on average (at most 6.5%), and the excess volume by 0.03 Å (10% of its mean). Relaxing 13 again, with no symmetry and the program's own tolerances and test for saddles, left 12 within 0.5%, while one grain of the other transformed. On six, VASP's r²SCAN was within 3% of our DFT code's in the work of separation, and in the energy within 4%, or 0.003 J/m² for a twin of 0.02.", "doubts": ["Its work of separation is an upper bound, as a larger repeat or a further search may find a weaker cut."], "geometry": {"disorientation_deg": 38.2, "lower_grain's_directions": {"x": "[3-2-1]", "y": "[14-5]"}, "r²SCAN_lattice_constants_A": [4.204, 4.204, 4.204], "in_series": ["twist on (111), at 38.2° (the twist angle)"]}, "boundary_energy_J_m2": {"r²SCAN": 1.494, "HSE06": 1.463, "PBEsol": 1.387}, "work_of_separation_J_m2": {"r²SCAN": 3.48, "HSE06": 3.2, "PBEsol": 3.28}, "agreement": "The methods agree on the sign of the boundary's energy, and span 7% of r²SCAN's value. The methods agree on the sign of the work of separation, and span 8% of r²SCAN's value.", "r²SCAN_plain_faces": {"about": "r²SCAN relaxed the perfect crystal's slab, 14 Å thick or more and in its smallest repeat, at the flat cut on this plane that the potential found weakest. Where the grains' planes differ, it's the mean of their two slabs. Those faces may be polar, and then lie far above the reconstructed ones that a real crystal would have. The work to those faces is the work of that cleaving less the boundary's energy.", "work_of_cleaving_the_perfect_crystal_J_m2": 11.49, "work_of_separation_to_those_faces_J_m2": 10.0}, "r²SCAN_form": {"about": "A bond joins unlike atoms within 2.63 Å, so any between like atoms go uncounted. An atom is disturbed if its nearest shells, of twelve or more atoms, lie, as a root mean square, over a tenth of the shortest bond from their places in either grain. A hole's radius is the distance from its middle to the nearest nucleus. Counts are for one boundary.", "excess_volume_A3_per_A2": 0.2, "repeat_in_coincidence_cells": 1, "repeat's_area_A2": 53.6, "the_boundary's_plane_is": "no mirror or glide plane", "disturbed_atoms_per_nm2": 48.5, "net_bonds_missing_per_nm2": 3.7, "bonds_cut_in_separation_per_nm2": 35.5, "shortest_distances_A": {"bicrystal": {"Mg–Mg": 2.66, "Mg–O": 1.83, "O–O": 2.7}, "bulk": {"Mg–Mg": 2.97, "Mg–O": 2.1, "O–O": 2.97}}, "roomiest_hole's_radius_A": {"bicrystal": 1.88, "bulk": 1.82}}, "r²SCAN_sites": {"about": "The 12 most disturbed of the boundary's unlike sites, and then the bulk's.", "columns": ["element", "height_over_the_boundary_A", "in_each_repeat", "bonds", "shortest_bond_A", "mean_bond_A", "voronoi_volume_A3", "bader_charge_e"], "rows": [["Mg", -0.58, 3, 6, 1.92, 2.17, 10.1, 1.73], ["O", 0.66, 3, 6, 1.92, 2.15, 9.9, -1.73], ["Mg", -0.9, 1, 4, 1.83, 1.93, 10.5, 1.71], ["O", 0.92, 1, 4, 1.83, 1.94, 10.6, -1.71], ["Mg", -0.64, 3, 6, 1.92, 2.15, 9.8, 1.74], ["O", 0.72, 3, 6, 1.92, 2.15, 9.8, -1.73], ["Mg", 1.98, 3, 6, 2.04, 2.11, 9.3, 1.74], ["O", -1.93, 3, 6, 2.05, 2.12, 9.4, -1.74], ["Mg", 1.92, 3, 6, 1.97, 2.1, 9.3, 1.74], ["O", -1.88, 3, 6, 1.97, 2.11, 9.4, -1.75], ["O", -1.86, 1, 6, 2.11, 2.12, 9.6, -1.74], ["Mg", 1.91, 1, 6, 2.11, 2.12, 9.6, 1.74], ["Mg", "bulk", null, 6, 2.1, 2.1, 9.3, 1.74], ["O", "bulk", null, 6, 2.1, 2.1, 9.3, -1.74]]}, "band_edges_eV": {"about": "The bicrystal's levels are of its sampled k-points alone, which can miss their extremes by tenths of an eV, and a level within about 0.05 eV of an edge can't be told from it. The grains' edges are the perfect crystal's, aligned by the potentials at the atoms in their middles, and where the grains differ, the edge nearer to midgap is taken, and their offset alone narrows the cell's gap. A level beyond its edge, or a gap wider than the crystal's, comes from that sampling or the thin grains, and means only that no level was found in the gap there.", "r²SCAN": {"gap": 4.64, "the_perfect_crystal's_gap": 5.69, "highest_filled_level_over_the_valence_edge": 0.02, "lowest_empty_level_over_the_conduction_edge": -0.06, "upper_grain's_edges_over_the_lower's": 0.97}, "HSE06": {"gap": 5.5, "the_perfect_crystal's_gap": 6.55, "highest_filled_level_over_the_valence_edge": 0.02, "lowest_empty_level_over_the_conduction_edge": -0.06, "upper_grain's_edges_over_the_lower's": 0.99}, "PBEsol": {"gap": 3.68, "the_perfect_crystal's_gap": 4.62, "highest_filled_level_over_the_valence_edge": 0.03, "lowest_empty_level_over_the_conduction_edge": -0.02, "upper_grain's_edges_over_the_lower's": 0.89}}, "r²SCAN_other_forms": [{"repeat_in_coincidence_cells": 1, "boundary_energy_J_m2": 1.594, "excess_volume_A3_per_A2": 0.53}, {"repeat_in_coincidence_cells": 1, "boundary_energy_J_m2": 1.625, "excess_volume_A3_per_A2": 0.18}], "r²SCAN_structure": {"about": "The relaxed bicrystal, in Cartesian Å. One boundary lies at z = 18.41, and the other at about 0.", "cell": [[7.865, 0.0, 0.0], [3.932, 6.811, 0.0], [0.559, -3.567, 36.81]], "atoms": ["Mg 10.20 6.31 0.63", "Mg 3.48 0.81 0.63", "Mg 7.67 4.55 0.63", "Mg 5.55 2.49 0.68", "Mg 5.18 5.50 0.68", "Mg 2.76 3.68 0.68", "Mg 8.43 1.62 0.95", "O 4.49 3.89 1.91", "O 7.88 0.00 1.93", "O 2.24 1.96 1.93", "O 7.29 2.90 1.93", "O 5.02 0.99 1.98", "O 6.75 5.81 1.98", "O 9.58 4.89 1.98", "Mg 8.43 6.16 3.13", "Mg 3.39 5.19 3.15", "Mg 6.17 4.20 3.15", "Mg 3.92 2.28 3.16", "Mg 6.71 1.28 3.17", "Mg 1.71 0.31 3.17", "Mg 8.99 3.28 3.17", "O 8.43 1.62 4.36", "O 5.05 5.51 4.37", "O 2.81 3.57 4.37", "O 5.62 2.60 4.37", "O 3.37 0.65 4.38", "O 7.87 4.54 4.38", "O 6.18 -0.32 4.38", "Mg 7.86 0.00 5.59", "Mg 7.30 2.92 5.59", "Mg 6.74 5.83 5.59", "Mg 2.25 1.95 5.59", "Mg 9.55 4.87 5.59", "Mg 5.05 0.97 5.59", "Mg 4.49 3.89 5.59", "O 6.74 1.30 6.80", "O 8.99 3.24 6.80", "O 1.68 0.32 6.80", "O 4.49 -0.65 6.80", "O 11.24 5.19 6.80", "O 3.93 2.27 6.80", "O 6.18 4.22 6.80", "Mg 5.06 5.51 8.01", "Mg 7.86 4.54 8.01", "Mg 2.81 3.57 8.01", "Mg 6.18 -0.32 8.01", "Mg 3.37 0.65 8.01", "Mg 8.43 1.62 8.01", "Mg 5.62 2.59 8.01", "O 2.25 1.95 9.23", "O 9.55 4.86 9.23", "O 5.06 0.97 9.23", "O 6.74 5.84 9.23", "O 4.49 3.89 9.23", "O 7.30 2.92 9.23", "O 7.86 0.00 9.23", "Mg 11.24 5.19 10.44", "Mg 6.18 4.22 10.44", "Mg 6.74 1.30 10.44", "Mg 3.93 2.27 10.44", "Mg 4.49 -0.65 10.44", "Mg 8.99 3.24 10.44", "Mg 1.69 0.32 10.44", "O 8.43 1.62 11.65", "O 7.86 4.54 11.65", "O 5.62 2.59 11.65", "O 3.37 0.65 11.65", "O 5.06 5.51 11.65", "O 10.67 3.57 11.65", "O 6.18 -0.32 11.65", "Mg 7.30 2.92 12.86", "Mg 7.86 0.00 12.87", "Mg 4.49 3.89 12.87", "Mg 5.05 0.98 12.87", "Mg 9.55 4.87 12.87", "Mg 2.25 1.94 12.87", "Mg 2.81 -0.97 12.87", "O 4.50 -0.65 14.08", "O 3.93 2.27 14.08", "O 1.68 0.32 14.08", "O 6.74 1.30 14.08", "O 8.98 3.24 14.08", "O 6.18 4.21 14.08", "O 11.24 5.19 14.09", "Mg 6.15 -0.31 15.28", "Mg 10.67 3.53 15.28", "Mg 1.15 -1.28 15.28", "Mg 8.41 1.62 15.30", "Mg 5.62 2.61 15.30", "Mg 7.87 4.53 15.30", "Mg 3.37 0.65 15.32", "O 2.84 -0.99 16.48", "O 5.05 1.01 16.48", "O 10.09 1.93 16.48", "O 7.85 0.00 16.53", "O 4.50 3.91 16.53", "O 9.56 4.85 16.53", "O 7.30 2.92 16.54", "Mg 7.30 -1.62 17.50", "Mg 9.04 3.13 17.77", "Mg 6.25 4.32 17.77", "Mg 6.62 1.31 17.77", "Mg 4.38 -0.81 17.83", "Mg 4.13 2.26 17.83", "Mg 1.60 0.50 17.83", "O 5.57 3.06 19.06", "O 8.29 4.35 19.06", "O 8.04 1.35 19.06", "O 2.71 2.29 19.12", "O 2.28 -0.75 19.12", "O 5.12 0.40 19.12", "O 7.30 -1.62 19.33", "Mg 3.37 0.65 20.32", "Mg 8.43 -0.35 20.32", "Mg 5.63 -1.28 20.32", "Mg 3.91 3.57 20.32", "Mg 8.99 2.58 20.39", "Mg 6.75 4.55 20.39", "Mg 6.17 1.63 20.39", "O 7.30 2.92 21.55", "O 3.94 -0.96 21.56", "O 4.48 1.95 21.56", "O 9.55 0.96 21.56", "O 6.75 0.03 21.57", "O 10.08 3.88 21.57", "O 1.14 -1.96 21.57", "Mg 7.30 -1.62 22.77", "Mg 2.25 -0.65 22.78", "Mg 5.05 0.33 22.78", "Mg 10.67 2.27 22.78", "Mg 8.43 4.22 22.78", "Mg 5.61 3.25 22.78", "Mg 7.87 1.29 22.78", "O 2.81 -2.27 23.99", "O 8.98 2.59 23.99", "O 6.18 1.63 23.99", "O 3.37 0.65 23.99", "O 5.62 -1.29 23.99", "O 3.93 3.57 23.99", "O 8.43 -0.33 23.99", "Mg 6.74 0.00 25.20", "Mg 1.12 -1.95 25.20", "Mg 10.11 3.89 25.20", "Mg 7.30 2.92 25.21", "Mg 9.55 0.97 25.21", "Mg 4.49 1.95 25.21", "Mg 3.93 -0.97 25.21", "O 5.62 3.24 26.42", "O 8.43 4.22 26.42", "O 5.05 0.32 26.42", "O 10.67 2.27 26.42", "O 7.30 -1.62 26.42", "O 7.86 1.30 26.42", "O 2.25 -0.65 26.42", "Mg 8.99 2.59 27.63", "Mg 11.80 3.57 27.63", "Mg 8.42 -0.32 27.63", "Mg 6.18 1.62 27.63", "Mg 5.62 -1.30 27.63", "Mg 2.81 -2.27 27.63", "Mg 3.37 0.65 27.63", "O 7.30 2.92 28.85", "O 9.55 0.97 28.85", "O 1.12 -1.95 28.85", "O 3.93 -0.97 28.85", "O 6.74 0.00 28.85", "O 4.49 1.95 28.85", "O 10.11 3.89 28.85", "Mg 10.67 2.27 30.06", "Mg 7.86 1.30 30.06", "Mg 4.49 -2.60 30.06", "Mg 5.05 0.32 30.06", "Mg 5.62 3.24 30.06", "Mg 7.30 -1.62 30.06", "Mg 2.24 -0.65 30.06", "O 8.99 2.59 31.27", "O 2.81 -2.27 31.27", "O 8.43 -0.32 31.27", "O 11.79 3.57 31.27", "O 5.61 -1.30 31.27", "O 3.37 0.65 31.27", "O 6.18 1.62 31.27", "Mg 3.93 -0.98 32.48", "Mg 6.75 0.00 32.48", "Mg 4.49 1.95 32.48", "Mg 6.18 -2.92 32.49", "Mg 7.30 2.92 32.49", "Mg 9.55 0.98 32.49", "Mg 8.99 -1.95 32.50", "O 5.61 3.22 33.69", "O 7.28 -1.60 33.69", "O 2.27 -0.64 33.69", "O 4.48 -2.60 33.71", "O 7.88 1.29 33.71", "O 10.67 2.28 33.71", "O 5.05 0.32 33.71", "Mg 3.37 0.66 34.88", "Mg 5.61 -1.30 34.88", "Mg 6.19 1.62 34.88", "Mg 7.86 -3.22 34.94", "Mg 2.79 -2.29 34.94", "Mg 8.45 -0.33 34.94", "Mg 8.99 2.59 34.95", "O 8.99 -1.95 35.94", "O 6.14 -2.82 36.14", "O 7.24 2.84 36.14", "O 9.65 0.95 36.14", "O 4.31 1.90 36.20", "O 6.79 0.18 36.20", "O 4.06 -1.10 36.20"]}, "run_times": ["search for the boundary's low forms, on the learned potential NEP89 (in LAMMPS) and the learned potential PET-MAD, 2 runs: 651 to 721 s each on 16 vCPUs (AMD EPYC).", "r²SCAN relaxation of the bulk, in our DFT code (2 atoms): 5 s on 16 vCPUs (AMD EPYC).", "r²SCAN relaxation of one form of the boundary, with single points of it and of the perfect crystal, in our DFT code, 4 runs (196 to 210 atoms): 166 to 571 s each on 16 vCPUs (AMD EPYC, Intel Xeon).", "r²SCAN single points of the bicrystal and the perfect crystal, in our DFT code (210 atoms): 168 s on 32 vCPUs (AMD EPYC).", "search for the weakest cut, on the learned potential PET-MAD, 2 runs (210 to 420 atoms): 289 to 488 s each on 16 vCPUs (AMD EPYC).", "r²SCAN relaxation and single point of the cleaved cell, in our DFT code, 2 runs (210 atoms): 5,299 to 5,315 s each on 32 vCPUs (AMD EPYC, Intel Xeon).", "r²SCAN relaxation and single point of the cleaved cell, in our DFT code, 3 runs (420 atoms): 36 to 51 s each on one H100.", "search for the weakest cut, which found no neutral one: 31 s on 16 vCPUs (Intel Xeon).", "search for the weakest cut, by annealing on broken bonds and then on the learned potential PET-MAD (420 atoms): 1,039 s on 16 vCPUs (AMD EPYC).", "r²SCAN single point of the bicrystal, on the k-points of its wider cleaved cell, in our DFT code (210 atoms): 12 s on one H100.", "HSE06 relaxation of the bulk, in our DFT code (2 atoms): 25 s on 16 vCPUs (AMD EPYC).", "HSE06 single points of the bicrystal and the perfect crystal, in our DFT code (210 atoms): 167 s on one H100.", "HSE06 single point of the cleaved cell, in our DFT code (420 atoms): 228 s on one H100.", "HSE06 single point of the bicrystal, on the k-points of its wider cleaved cell, in our DFT code (210 atoms): 94 s on one H100.", "PBEsol relaxation of the bulk, in our DFT code (2 atoms): 5 s on 16 vCPUs (AMD EPYC).", "PBEsol single points of the bicrystal and the perfect crystal, in our DFT code (210 atoms): 16 s on one H100.", "PBEsol single point of the cleaved cell, in our DFT code (420 atoms): 22 s on one H100.", "PBEsol single point of the bicrystal, on the k-points of its wider cleaved cell, in our DFT code (210 atoms): 14 s on one H100.", "r²SCAN single points of the bicrystal and the perfect crystal, in our DFT code, 2 runs (196 to 206 atoms): 15 to 21 s each on one H100.", "search for the perfect crystal's weakest flat cut, on the learned potential PET-MAD (12 atoms): 20 s on 8 vCPUs (Intel Xeon).", "r²SCAN relaxation and single point of the cleaved cell, in our DFT code (12 atoms): 666 s on 8 vCPUs (Intel Xeon)."]}